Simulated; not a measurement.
{"formula": "IrAs3", "space_group": "Im-3", "property": "the elastic constants, and the bulk, shear and Young's moduli", "method": {"name": "small strains, starting from the crystal as relaxed in optB88-vdW", "program": "VASP 6.6.1", "run_in": "optB88-vdW", "as_run": ["VASP strained the relaxed crystal, in optB88-vdW."], "in_general": "The cell is strained slightly along each independent direction, its atoms are relaxed, and the elastic constants are read from the stresses, in the ground state's own method and magnetic order. The moduli are Hill's means for a dense polycrystal at 0 K. They say how a perfect crystal gives at first, and nothing of when it yields or breaks. Our DFT code, VASP or ABINIT gives the forces and stresses, and our own scripts fit the constants to them. Outside our DFT code they also relax the atoms, and they correct VASP's stress for its cutoff."}, "notes": ["VASP strained the relaxed crystal, in optB88-vdW."], "structure": {"cell": {"a": 8.598}, "sites": [["Ir", "8c", 0.25, 0.25, 0.25], ["As", "24g", 0, 0.1455, 0.3476]], "relaxed_in": "optB88-vdW", "starting_structure": "a measured one from the Crystallography Open Database"}, "values": {"bulk_modulus_in_GPa": 127, "shear_modulus_in_GPa": 83, "Young's_modulus_in_GPa": 205}, "notes_on_the_results": {"notes": ["Elastic constants in GPa (atoms relaxed under strains of about 2%): C₁₁ = 249, C₁₂ = 66.1, C₄₄ = 78.5.", "A polycrystal, by Hill's mean: bulk modulus 127 GPa, shear modulus 83.3 GPa, Young's modulus 205 GPa, Poisson's ratio 0.23."]}, "run_times": {"this_calculation": ["The learned potential PET-OMat, finite-difference Hessian to precondition DFT's relaxation, 2 runs (16 atoms): 11 to 12 s each on 4 vCPUs (AMD EPYC).", "VASP, optB88-vdW relaxation in a fixed cell for the elastic constants, 2 runs (16 atoms, 8×8×8 k-mesh, 3 steps): 25 to 26 min each on 32 vCPUs.", "Together these used 27 vCPU-hours."]}}